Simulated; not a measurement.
{"formula": "Bi2Ir2O7", "space_group": "Fd-3m", "property": "a calculation that gave no result", "of": {"calculation": "the Boltzmann equation for a metal", "settings": {"spin-orbit": true, "functional": "PBEsol"}}, "method": {"name": "An attempt at harmonic phonons and their coupling to the electrons by linear response in PBEsol, with spin–orbit coupling, and then at the Boltzmann equation", "program": "dft"}, "structure": {"origin_choice": 2, "cell": {"a": 10.333}, "sites": [["Bi", "16c", 0, 0, 0], ["Ir", "16d", 0.5, 0.5, 0.5], ["O", "8a", 0.125, 0.125, 0.125], ["O", "48f", 0.4191, 0.125, 0.125]], "relaxed_in": "r²SCAN", "starting_structure": "a calculated one from the Materials Project"}, "ground_state": {"method": "r²SCAN", "program": "dft", "energy_above_hull_meV_per_atom": 0, "magnetic_order": "none"}, "notes_on_the_results": {"notes": ["It was stopped before it finished."]}, "run_times": {"this_calculation": ["PBEsol single point, 2 runs (22 atoms): 8 s (4×4×4 k-mesh) and 13 s (7×7×7 k-mesh) on 4 vCPUs (AMD EPYC).", "PBEsol relaxation (22 atoms, 5×5×5 k-mesh, 5 steps): 14 s on 4 vCPUs (AMD EPYC).", "PBEsol+SOC DFPT electron–phonon coupling with its ground state, Boltzmann resistivity and Eliashberg equations, unfinished (22 atoms, 4×4×4 k-mesh, 2×2×2 q-mesh): 20 h on 60 vCPUs (Intel Xeon).", "Together these used 1200 vCPU-hours."]}}